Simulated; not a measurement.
{"formula": "Yb2PdGe6", "space_group": "Amm2", "property": "optical response and colour of a metal", "method": {"name": "r²SCAN", "program": "dft", "known_error": "In our tests on 21 metals, its reflectance near 633 nm missed the measured one by 4 percentage points in the median, but by 19 to 28 in copper, TiN and AuAl₂, and in an earlier test by 38 in VN."}, "notes": ["The spectrum is that of independent particles, without local fields or spin–orbit coupling. The free electrons' damping isn't calculated, but taken as 0.1 eV. The transitions between bands are smeared by 0.1 eV, and their lifetimes, which would smooth peaks and dips, are left out.", "A reflectance is a flat surface's at normal incidence, and the colour is that of its mirror reflection in daylight. They and ε are means over polarisations. The film is free-standing and has that mean ε, and the sunlight is AM1.5G. The sphere is far smaller than the wavelength, and a value for a range is a mean over photon energy.", "Correlation, which makes the electrons of a narrow f band heavier, is left out, so the real plasma energies are probably lower. r²SCAN misplaces the f levels of Yb, so the transitions from or to them are unreliable.", "The lowest plasmon is taken as the first energy at which ε₁ rises through zero with an ε₂ under 2, or under 5 if that zero is sharp. The strongest peak of energy loss can lie far higher. Over 8 eV ε₁ often grazes zero, so the plasmon can be many eV wide, and another zero could have counted. Its energy hasn't been tested against measurement.", "The remaining notes are on the crystal's structure and ground state.", "A real form can lie above another if it is made at high pressure or temperature. DFT can also misrank two forms, as r²SCAN puts rutile above anatase, and hcp Co above bcc.", "r²SCAN binds trivalent Yb too weakly, by about 0.6 eV for each Yb atom beyond its usual error, and divalent YbCl₂ by 0.4, in our tests against measurement. It also puts Yb's filled 4f levels too high, which narrows the gap of a compound of divalent Yb or closes it."], "caution": "The crystal's structure or ground state is in some doubt; see the notes after the results.", "structure": {"cell": {"a": 4.114, "b": 3.964, "c": 22.131}, "sites": [["Yb", "2a", 0, 0, 0], ["Yb", "2a", 0, 0, 0.3376], ["Pd", "2b", 0.5, 0, 0.5583], ["Ge", "2a", 0, 0, 0.6226], ["Ge", "2a", 0, 0, 0.7342], ["Ge", "2b", 0.5, 0, 0.1256], ["Ge", "2b", 0.5, 0, 0.2372], ["Ge", "2b", 0.5, 0, 0.4477], ["Ge", "2b", 0.5, 0, 0.8798]], "relaxed_in": "r²SCAN", "starting_structure": "a calculated one from the Materials Project"}, "values": {"unscreened_plasma_energy_of_free_electrons_eV": 3.76, "least_unscreened_plasma_energy_over_polarisations_eV": 1.96, "polarisation_of_plasmon_and_onset": "along a", "lowest_plasmon_eV": 15.41, "interband_onset_eV": null, "reflectance_percent": {"450 nm": 53, "550 nm": 59, "633 nm": 61, "650 nm": 62}, "permittivity_at_633_nm": {"ε1": -5.8, "ε2": 18}, "interband_ε2": {"0.5 eV": 100, "0.75 eV": 69, "1 eV": 37, "1.25 eV": 30, "1.5 eV": 24, "2 eV": 18, "3 eV": 13, "5 eV": 8.2}, "plasmonic_quality_−ε1/ε2_at_633_nm": 0.32, "colour_CIELAB": {"L*": 81, "a*": 1, "b*": 5, "C*": 5}, "sunlight_absorbed_by_an_opaque_piece_percent": 36, "daylight_through_a_10_nm_film_percent": 28, "width_of_hyperbolic_range_eV": 0.0, "absorption_of_a_small_sphere_in_water_um2_per_um3": {"400 to 700 nm": 16, "700 to 1350 nm": 4.2}, "mean_interband_ε2_from_800_to_2500_nm": 49}, "ground_state": {"method": "r²SCAN", "program": "dft", "energy_above_hull_meV_per_atom": 94, "magnetic_order": "none"}, "notes_on_the_results": {"notes": ["The free electrons' plasma energy is 3.76 eV (4.4 along a, 4.4 along b and 2.0 along c). The plasmon is given for light polarised along a, where the crystal conducts best. With the transitions between bands, the lowest plasmon lies at 15.41 eV, where that polarisation's ε₁ rises through zero and ε₂, with the free electrons' part, is 0.43.", "For light polarised along a, the ε₂ of the transitions between bands is already over 1 at 0.3 eV, the lowest energy that is looked at, so no onset is given. A clear window, in which it stays under 1 just above the plasmon, is looked for only where the plasmon lies under 5 eV.", "At 633 nm, by axis, ε is −13 + 17i along a, −11 + 19i along b and 6.7 + 19i along c. Depending on the polarisation, it reflects 69% along a, 67% along b and 48% along c, a contrast of 21 points.", "The absorption of a small sphere of it in water has no strong, clear peak between 0.5 and 5 eV, but rises to 64 μm² per μm³ by 5 eV. The sphere's plasmon needs ε₁ near −3.5 and a small ε₂.", "From 0.96 eV to 3.45 eV, ε₁ is negative for one polarisation and positive for another, and that is the widest of several such stretches. But to count as hyperbolic it has to be larger in size than ε₂ in both, and no such range is 0.05 eV wide. Within that stretch it comes nearest at 2.48 eV, where ε is −7.0 + 10i along a, −6.8 + 13i along b and 8.7 + 17i along c.", "The remaining notes are on the crystal's structure and ground state.", "Another structure of this formula, a measured one (COD 8100654) in space group Cmce, lies 92 meV per atom below the crystal.", "Spin–orbit coupling takes the ground state's density of states at the Fermi level from 0.63 to 1.31 per eV per atom. So large a change may come from a sharp peak, and is then unreliable."]}, "run_times": {"this_property": ["r²SCAN single point with independent-particle optics (9 atoms, 432 k-points, 145 bands, k·p interpolation between the k-points): 4.2 min on 4 vCPUs (AMD EPYC)."]}}